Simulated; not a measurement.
{"formula": "BaCd2F6", "space_group": "P-31m", "property": "effective masses", "method": {"name": "r²SCAN without spin–orbit coupling or phonons, as the bare bands' conductivity masses, averaged over each edge's carriers at 300 K", "program": "The DFT code and BoltzTraP2 26.3.1", "known_error": "We have no test on bands as narrow as its holes', whose masses depend strongly on the functional, and whose real carriers often hop as small polarons, while in our tests the electrons' masses of 12 semiconductors were 8% off HSE06's."}, "notes": ["A carrier's mass is the harmonic mean over directions.", "The distance to the next band is the least at one k-point, among the states within 0.1 eV of the edge.", "Coordinates of k are in the reciprocal axes of the conventional cell.", "The remaining notes are on the crystal's structure and ground state.", "The gap of a halide in r²SCAN is typically 25 to 35% too narrow, by our tests."], "structure": {"cell": {"a": 5.864, "c": 5.508}, "sites": [["Ba", "1a", 0, 0, 0], ["Cd", "2d", "1/3", "2/3", 0.5], ["F", "6k", 0.359, 0, 0.2826]], "relaxed_in": "r²SCAN", "starting_structure": "a calculated one from the Alexandria database"}, "values": {"electron_mass_mₑ": 0.58, "electron_masses_by_direction_mₑ": {"in the ab plane": 0.55, "along c": 0.64}, "electron_density_of_states_mass_mₑ": 0.57, "effective_density_of_conduction_states_at_300_K_per_cm3": 1.1e+19, "conduction_bottom_at": "Γ", "distance_to_the_next_conduction_band_eV": 3.72, "hole_mass_mₑ": 11, "hole_masses_by_direction_mₑ": {"in the ab plane": 9.4, "along c": 17}, "hole_density_of_states_mass_mₑ": 14, "effective_density_of_valence_states_at_300_K_per_cm3": 1.3e+21, "valence_top_at": "near k = (0.67, −0.33, 0.1)", "distance_to_the_next_valence_band_eV": 0.02}, "ground_state": {"method": "r²SCAN", "program": "dft", "energy_above_hull_meV_per_atom": 64, "magnetic_order": "none"}, "run_times": {"this_property": ["r²SCAN single point with band energies, 3 runs (9 atoms, 4×4×4 k-mesh): from 5 s (bands at 1 k-point) to 10 s (bands at 52 k-points) on 4 vCPUs (Intel Xeon), summing to 24 s.", "r²SCAN single point with band energies, 3 runs (9 atoms, 4×4×4 k-mesh): from 6 s (bands at 186 k-points) to 15 s (bands at 320 k-points) on 16 vCPUs (Intel Xeon), summing to 28 s.", "BoltzTraP2, band interpolation and Boltzmann transport (9 atoms, 5 bands, 227 irreducible k-points): 4 s on 4 vCPUs (AMD EPYC).", "Together these used 9.3 vCPU-minutes."]}}